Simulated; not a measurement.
{"material": "amorphous GaLuO₃ on 4H-SiC", "family": "amorphous insulators on GaN and silicon carbide", "design": {"channel": "4H-SiC", "host": "Ga", "guest": "Lu", "share": 0.5, "nitrogen": 0}, "what": "one periodic stack of amorphous GaLuO₃ and 4H-SiC(0001), with two interfaces", "formula": "Ga21Lu21C120H24O75Si120", "method": "Quenched from the melt with the learned potential PET-MAD, and partly relaxed in r²SCAN with the channel's inner planes held. The barriers use this stack's line-up, HSE06 edges for the channel, and dielectric-dependent PBE0 edges for the vibrating glass. The channel is two mirrored halves, whose backs are capped with hydrogen and face each other across a gap.", "check_against_measurements": {"summary": "Barriers for holes were compared with 18 photoemission values from three groups, mostly of simple oxides on GaN. A change of insulator within one group's values was 0.63 eV off, against 1.03 eV for predicting no change, but among the metal oxides alone it was hardly better than predicting no change. Barriers for electrons failed the same check (1.6 eV off, no better than no change), and oxynitrides, the interface's own dipole and the other properties are unchecked.", "properties": {"barrier for holes": {"bar": "missed, with an error in a change of 0.63 eV, where 0.5 was allowed and predicting no change gives 1.03", "least_change_taken_as_resolved": "0.65 eV"}}, "failed": {"barrier for electrons": "an error in a change of 1.63 eV, against a bar of 0.50 and 1.60 for predicting no change"}}, "known_limit": "Against 12 measured cases on GaN and SiC, ten of this method's conduction edges were within about 0.8 eV, as often high as low. MgO's was about 3 eV too low, and that of an oxide of Al and Ti 1.5 eV too high. So a change in the barrier for electrons between insulators was no better than predicting none.", "caveats": ["By our own rule, a cell is partly crystallised if its cations' strongest Bragg peak is over half a perfect crystal's. Glassy ones have 0.15 to 0.4 of it, and some lie between.", "The hybrid's gaps of these glasses can miss those of real films by about 2 eV either way. Silica's is 9.9 eV against a measured 8.9 (Afanas'ev and Stesmans, 2000), and MgO's barriers on GaN are 2.3 eV for holes and 0.1 for electrons, against a measured 1.2 and 2.8 (Supardan and colleagues, 2019)."], "quench_ps": 13.8, "partly_crystallised": false, "strongest_bragg_peak_of_the_cations": 0.174, "barriers_ev": {"electrons": -0.655, "holes": 2.742}, "r2scan_gap_at_one_k_point_ev": 2.052, "largest_force_left_ev_angstrom": 0.078, "structure_from_learned_potential": {"lattice_angstrom": [[9.228, 5.328, 0.0], [-9.228, 5.328, 0.0], [0.0, 0.0, 45.603]], "sites_fractional": [["Si", 0.9997, 0.5043, 0.6014], ["Si", 0.1665, 0.8372, 0.6012], ["Si", 0.9965, 0.9996, 0.6007], ["Si", 0.1634, 0.3325, 0.6026], ["Si", 0.3301, 0.6701, 0.6034], ["Si", 0.3348, 0.1758, 0.6007], ["Si", 0.5019, 0.5081, 0.6011], ["Si", 0.6646, 0.8397, 0.5991], ["Si", 0.4986, 0.0047, 0.5996], ["Si", 0.6636, 0.3383, 0.6035], ["Si", 0.8395, 0.6689, 0.6006], ["Si", 0.832, 0.1712, 0.5995], ["C", 0.1657, 0.6702, 0.5874], ["C", 0.3328, 0.0056, 0.5875], ["C", 0.1646, 0.1682, 0.5875], ["C", 0.3309, 0.5022, 0.5889], ["C", 0.4966, 0.8358, 0.5871], ["C", 0.5009, 0.3403, 0.5872], ["C", 0.67, 0.6734, 0.5876], ["C", 0.8322, 0.0041, 0.5865], ["C", 0.6653, 0.1719, 0.5873], ["C", 0.8316, 0.4994, 0.5874], ["C", 0.0015, 0.8367, 0.5867], ["C", 0.0002, 0.3368, 0.5877], ["Si", 0.1664, 0.6672, 0.5461], ["Si", 0.333, 0.0009, 0.5458], ["Si", 0.1665, 0.1671, 0.546], ["Si", 0.3324, 0.5001, 0.5466], ["Si", 0.4988, 0.8333, 0.5457], ["Si", 0.5005, 0.3347, 0.546], ["Si", 0.6673, 0.6677, 0.5458], ["Si", 0.8332, 0.0006, 0.5453], ["Si", 0.6664, 0.1681, 0.5458], ["Si", 0.8327, 0.4994, 0.5461], ["Si", 0.0005, 0.8337, 0.5456], ["Si", 0.0004, 0.3342, 0.5459], ["C", 0.1667, 0.5, 0.532], ["C", 0.3333, 0.8333, 0.532], ["C", 0.1667, 1.0, 0.532], ["C", 0.3333, 0.3333, 0.532], ["C", 0.5, 0.6667, 0.532], ["C", 0.5, 0.1667, 0.532], ["C", 0.6667, 0.5, 0.532], ["C", 0.8333, 0.8333, 0.532], ["C", 0.6667, 1.0, 0.532], ["C", 0.8333, 0.3333, 0.532], ["C", 0.0, 0.6667, 0.532], ["C", 0.0, 0.1667, 0.532], ["Si", 0.1667, 0.5, 0.4905], ["Si", 0.3333, 0.8333, 0.4905], ["Si", 0.1667, 1.0, 0.4905], ["Si", 0.3333, 0.3333, 0.4905], ["Si", 0.5, 0.6667, 0.4905], ["Si", 0.5, 0.1667, 0.4905], ["Si", 0.6667, 0.5, 0.4905], ["Si", 0.8333, 0.8333, 0.4905], ["Si", 0.6667, 1.0, 0.4905], ["Si", 0.8333, 0.3333, 0.4905], ["Si", 0.0, 0.6667, 0.4905], ["Si", 0.0, 0.1667, 0.4905], ["C", 0.1667, 0.6667, 0.4767], ["C", 0.3333, 0.0, 0.4767], ["C", 0.1667, 0.1667, 0.4767], ["C", 0.3333, 0.5, 0.4767], ["C", 0.5, 0.8333, 0.4767], ["C", 0.5, 0.3333, 0.4767], ["C", 0.6667, 0.6667, 0.4767], ["C", 0.8333, 0.0, 0.4767], ["C", 0.6667, 0.1667, 0.4767], ["C", 0.8333, 0.5, 0.4767], ["C", 0.0, 0.8333, 0.4767], ["C", 0.0, 0.3333, 0.4767], ["Si", 0.1667, 0.6667, 0.4353], ["Si", 0.3333, 0.0, 0.4353], ["Si", 0.1667, 0.1667, 0.4353], ["Si", 0.3333, 0.5, 0.4353], ["Si", 0.5, 0.8333, 0.4353], ["Si", 0.5, 0.3333, 0.4353], ["Si", 0.6667, 0.6667, 0.4353], ["Si", 0.8333, 0.0, 0.4353], ["Si", 0.6667, 0.1667, 0.4353], ["Si", 0.8333, 0.5, 0.4353], ["Si", 0.0, 0.8333, 0.4353], ["Si", 0.0, 0.3333, 0.4353], ["C", 1.0, 0.5, 0.4216], ["C", 0.1667, 0.8333, 0.4216], ["C", 0.0, 0.0, 0.4216], ["C", 0.1667, 0.3333, 0.4216], ["C", 0.3333, 0.6667, 0.4216], ["C", 0.3333, 0.1667, 0.4216], ["C", 0.5, 0.5, 0.4216], ["C", 0.6667, 0.8333, 0.4216], ["C", 0.5, 1.0, 0.4216], ["C", 0.6667, 0.3333, 0.4216], ["C", 0.8333, 0.6667, 0.4216], ["C", 0.8333, 0.1667, 0.4216], ["Si", 1.0, 0.5, 0.3801], ["Si", 0.1667, 0.8333, 0.3801], ["Si", 0.0, 0.0, 0.3801], ["Si", 0.1667, 0.3333, 0.3801], ["Si", 0.3333, 0.6667, 0.3801], ["Si", 0.3333, 0.1667, 0.3801], ["Si", 0.5, 0.5, 0.3801], ["Si", 0.6667, 0.8333, 0.3801], ["Si", 0.5, 1.0, 0.3801], ["Si", 0.6667, 0.3333, 0.3801], ["Si", 0.8333, 0.6667, 0.3801], ["Si", 0.8333, 0.1667, 0.3801], ["C", 0.1667, 0.6667, 0.3663], ["C", 0.3333, 0.0, 0.3663], ["C", 0.1667, 0.1667, 0.3663], ["C", 0.3333, 0.5, 0.3663], ["C", 0.5, 0.8333, 0.3663], ["C", 0.5, 0.3333, 0.3663], ["C", 0.6667, 0.6667, 0.3663], ["C", 0.8333, 0.0, 0.3663], ["C", 0.6667, 0.1667, 0.3663], ["C", 0.8333, 0.5, 0.3663], ["C", 0.0, 0.8333, 0.3663], ["C", 0.0, 0.3333, 0.3663], ["H", 0.1667, 0.6667, 0.3428], ["H", 0.3333, 0.0, 0.3428], ["H", 0.1667, 0.1667, 0.3428], ["H", 0.3333, 0.5, 0.3428], ["H", 0.5, 0.8333, 0.3428], ["H", 0.5, 0.3333, 0.3428], ["H", 0.6667, 0.6667, 0.3428], ["H", 0.8333, 0.0, 0.3428], ["H", 0.6667, 0.1667, 0.3428], ["H", 0.8333, 0.5, 0.3428], ["H", 0.0, 0.8333, 0.3428], ["H", 0.0, 0.3333, 0.3428], ["Si", 0.0041, 0.5043, 0.9984], ["Si", 0.1704, 0.8342, 1.0], ["Si", 0.9992, 0.9998, 0.0005], ["Si", 0.1627, 0.3309, 0.0004], ["Si", 0.3322, 0.6648, 0.0008], ["Si", 0.3318, 0.1667, 0.0027], ["Si", 0.4911, 0.4962, 0.0002], ["Si", 0.6664, 0.8316, 0.9998], ["Si", 0.5003, 0.9999, 0.0009], ["Si", 0.6693, 0.3351, 0.9985], ["Si", 0.8356, 0.6666, 0.9989], ["Si", 0.8339, 0.1686, 0.9991], ["C", 0.1679, 0.6681, 0.0141], ["C", 0.3344, 0.0, 0.0145], ["C", 0.1649, 0.1654, 0.0147], ["C", 0.3294, 0.4983, 0.0148], ["C", 0.5008, 0.8334, 0.0135], ["C", 0.5022, 0.3341, 0.0134], ["C", 0.6657, 0.664, 0.0127], ["C", 0.8321, 0.9998, 0.0136], ["C", 0.6664, 0.1683, 0.013], ["C", 0.8338, 0.4997, 0.0124], ["C", 0.0011, 0.8328, 0.0131], ["C", 0.998, 0.335, 0.0134], ["Si", 0.1666, 0.6665, 0.0552], ["Si", 0.3333, 0.9995, 0.0557], ["Si", 0.166, 0.1664, 0.0557], ["Si", 0.3324, 0.4997, 0.0555], ["Si", 0.5003, 0.8335, 0.0552], ["Si", 0.5012, 0.3339, 0.0552], ["Si", 0.6668, 0.6663, 0.0547], ["Si", 0.8331, 0.0, 0.055], ["Si", 0.6669, 0.1675, 0.0549], ["Si", 0.8332, 0.4995, 0.0546], ["Si", 1.0, 0.8329, 0.0549], ["Si", 0.9996, 0.334, 0.0548], ["C", 0.1667, 0.5, 0.0689], ["C", 0.3333, 0.8333, 0.0689], ["C", 0.1667, 1.0, 0.0689], ["C", 0.3333, 0.3333, 0.0689], ["C", 0.5, 0.6667, 0.0689], ["C", 0.5, 0.1667, 0.0689], ["C", 0.6667, 0.5, 0.0689], ["C", 0.8333, 0.8333, 0.0689], ["C", 0.6667, 1.0, 0.0689], ["C", 0.8333, 0.3333, 0.0689], ["C", 0.0, 0.6667, 0.0689], ["C", 0.0, 0.1667, 0.0689], ["Si", 0.1667, 0.5, 0.1104], ["Si", 0.3333, 0.8333, 0.1104], ["Si", 0.1667, 1.0, 0.1104], ["Si", 0.3333, 0.3333, 0.1104], ["Si", 0.5, 0.6667, 0.1104], ["Si", 0.5, 0.1667, 0.1104], ["Si", 0.6667, 0.5, 0.1104], ["Si", 0.8333, 0.8333, 0.1104], ["Si", 0.6667, 1.0, 0.1104], ["Si", 0.8333, 0.3333, 0.1104], ["Si", 0.0, 0.6667, 0.1104], ["Si", 0.0, 0.1667, 0.1104], ["C", 0.1667, 0.6667, 0.1243], ["C", 0.3333, 0.0, 0.1243], ["C", 0.1667, 0.1667, 0.1243], ["C", 0.3333, 0.5, 0.1243], ["C", 0.5, 0.8333, 0.1243], ["C", 0.5, 0.3333, 0.1243], ["C", 0.6667, 0.6667, 0.1243], ["C", 0.8333, 0.0, 0.1243], ["C", 0.6667, 0.1667, 0.1243], ["C", 0.8333, 0.5, 0.1243], ["C", 0.0, 0.8333, 0.1243], ["C", 0.0, 0.3333, 0.1243], ["Si", 0.1667, 0.6667, 0.1657], ["Si", 0.3333, 0.0, 0.1657], ["Si", 0.1667, 0.1667, 0.1657], ["Si", 0.3333, 0.5, 0.1657], ["Si", 0.5, 0.8333, 0.1657], ["Si", 0.5, 0.3333, 0.1657], ["Si", 0.6667, 0.6667, 0.1657], ["Si", 0.8333, 0.0, 0.1657], ["Si", 0.6667, 0.1667, 0.1657], ["Si", 0.8333, 0.5, 0.1657], ["Si", 0.0, 0.8333, 0.1657], ["Si", 0.0, 0.3333, 0.1657], ["C", 1.0, 0.5, 0.1793], ["C", 0.1667, 0.8333, 0.1793], ["C", 0.0, 0.0, 0.1793], ["C", 0.1667, 0.3333, 0.1793], ["C", 0.3333, 0.6667, 0.1793], ["C", 0.3333, 0.1667, 0.1793], ["C", 0.5, 0.5, 0.1793], ["C", 0.6667, 0.8333, 0.1793], ["C", 0.5, 1.0, 0.1793], ["C", 0.6667, 0.3333, 0.1793], ["C", 0.8333, 0.6667, 0.1793], ["C", 0.8333, 0.1667, 0.1793], ["Si", 1.0, 0.5, 0.2209], ["Si", 0.1667, 0.8333, 0.2209], ["Si", 0.0, 0.0, 0.2209], ["Si", 0.1667, 0.3333, 0.2209], ["Si", 0.3333, 0.6667, 0.2209], ["Si", 0.3333, 0.1667, 0.2209], ["Si", 0.5, 0.5, 0.2209], ["Si", 0.6667, 0.8333, 0.2209], ["Si", 0.5, 1.0, 0.2209], ["Si", 0.6667, 0.3333, 0.2209], ["Si", 0.8333, 0.6667, 0.2209], ["Si", 0.8333, 0.1667, 0.2209], ["C", 0.1667, 0.6667, 0.2347], ["C", 0.3333, 0.0, 0.2347], ["C", 0.1667, 0.1667, 0.2347], ["C", 0.3333, 0.5, 0.2347], ["C", 0.5, 0.8333, 0.2347], ["C", 0.5, 0.3333, 0.2347], ["C", 0.6667, 0.6667, 0.2347], ["C", 0.8333, 0.0, 0.2347], ["C", 0.6667, 0.1667, 0.2347], ["C", 0.8333, 0.5, 0.2347], ["C", 0.0, 0.8333, 0.2347], ["C", 0.0, 0.3333, 0.2347], ["H", 0.1667, 0.6667, 0.2581], ["H", 0.3333, 0.0, 0.2581], ["H", 0.1667, 0.1667, 0.2581], ["H", 0.3333, 0.5, 0.2581], ["H", 0.5, 0.8333, 0.2581], ["H", 0.5, 0.3333, 0.2581], ["H", 0.6667, 0.6667, 0.2581], ["H", 0.8333, 0.0, 0.2581], ["H", 0.6667, 0.1667, 0.2581], ["H", 0.8333, 0.5, 0.2581], ["H", 0.0, 0.8333, 0.2581], ["H", 0.0, 0.3333, 0.2581], ["Ga", 0.0327, 0.6879, 0.9405], ["Lu", 0.1513, 0.7381, 0.8203], ["O", 0.6668, 0.8247, 0.9634], ["Lu", 0.7215, 0.7139, 0.6591], ["O", 0.4364, 0.8922, 0.7567], ["O", 0.6327, 0.8041, 0.8507], ["O", 0.5883, 0.1848, 0.8001], ["O", 0.7678, 0.785, 0.9052], ["Lu", 0.8917, 0.1236, 0.7298], ["Lu", 0.8274, 0.3714, 0.8312], ["O", 0.3156, 0.6225, 0.7362], ["O", 0.7051, 0.1656, 0.746], ["O", 0.1768, 0.0629, 0.6827], ["O", 0.3409, 0.1891, 0.6368], ["O", 0.9847, 0.0501, 0.9031], ["O", 0.8114, 0.3563, 0.7043], ["Ga", 0.9474, 0.8566, 0.8872], ["O", 0.6217, 0.5549, 0.6939], ["O", 0.2874, 0.4495, 0.7906], ["O", 0.0211, 0.5494, 0.8491], ["Ga", 0.6468, 0.1865, 0.7072], ["O", 0.678, 0.9767, 0.8003], ["O", 0.3687, 0.766, 0.8145], ["Lu", 0.3976, 0.8205, 0.9319], ["Lu", 0.8255, 0.0048, 0.9382], ["O", 0.068, 0.323, 0.7452], ["O", 0.1984, 0.6695, 0.913], ["O", 0.6396, 0.9678, 0.9067], ["O", 0.3976, 0.1094, 0.9124], ["O", 0.4897, 0.2979, 0.8404], ["Lu", 0.4154, 0.2817, 0.8847], ["O", 0.5844, 0.6042, 0.7974], ["Lu", 0.1902, 0.7628, 0.7473], ["O", 0.9812, 0.9919, 0.6363], ["Lu", 0.0301, 0.9049, 0.7107], ["Ga", 0.6618, 0.01, 0.6524], ["O", 0.9868, 0.8383, 0.8494], ["O", 0.2369, 0.0263, 0.741], ["O", 0.4677, 0.6657, 0.9138], ["O", 0.3256, 0.6785, 0.6384], ["O", 0.6583, 0.0268, 0.6927], ["Ga", 0.1048, 0.4148, 0.7813], ["O", 0.7961, 0.6349, 0.7507], ["O", 0.2542, 0.2872, 0.9108], ["O", 0.9692, 0.9955, 0.7477], ["O", 0.4804, 0.1894, 0.6984], ["Lu", 0.3321, 0.0138, 0.6643], ["O", 0.4942, 0.0031, 0.9639], ["Ga", 0.7013, 0.6856, 0.7241], ["O", 0.3349, 0.6649, 0.9649], ["Lu", 0.7384, 0.4154, 0.7561], ["O", 0.0748, 0.3822, 0.8974], ["O", 0.3375, 0.8549, 0.6923], ["O", 0.0028, 0.5055, 0.6373], ["O", 0.9976, 0.0027, 0.9645], ["Lu", 0.4404, 0.6708, 0.7789], ["O", 0.9127, 0.556, 0.9102], ["O", 0.8413, 0.6639, 0.9625], ["Ga", 0.365, 0.2155, 0.7285], ["Lu", 0.2498, 0.472, 0.9327], ["Ga", 0.053, 0.5388, 0.8884], ["O", 0.0144, 0.5256, 0.9631], ["O", 0.9559, 0.9894, 0.808], ["Lu", 0.9439, 0.3398, 0.6693], ["O", 0.334, 0.164, 0.9667], ["O", 0.0716, 0.823, 0.7843], ["O", 0.0627, 0.7281, 0.7103], ["O", 0.827, 0.163, 0.9637], ["O", 0.51, 0.3282, 0.7561], ["O", 0.8543, 0.6706, 0.6358], ["O", 0.7341, 0.2927, 0.8835], ["O", 0.5461, 0.0328, 0.8524], ["O", 0.6614, 0.8524, 0.6362], ["Ga", 0.0928, 0.1455, 0.6605], ["O", 0.3225, 0.3417, 0.7085], ["Ga", 0.2211, 0.4358, 0.7184], ["Lu", 0.4856, 0.8232, 0.7162], ["O", 0.1559, 0.322, 0.9654], ["Ga", 0.5857, 0.0486, 0.7754], ["Ga", 0.8692, 0.0951, 0.8163], ["O", 0.4694, 0.4892, 0.9649], ["Lu", 0.4328, 0.3679, 0.7984], ["O", 0.504, 0.0106, 0.6363], ["Ga", 0.1128, 0.0139, 0.773], ["Ga", 0.0812, 0.2252, 0.8828], ["Lu", 0.5, 0.3694, 0.6671], ["Ga", 0.7031, 0.1099, 0.8779], ["O", 0.1754, 0.8437, 0.6372], ["O", 0.6116, 0.7667, 0.7441], ["O", 0.9786, 0.1708, 0.6885], ["Lu", 0.1658, 0.6741, 0.6679], ["O", 0.1443, 0.3122, 0.6386], ["O", 0.189, 0.1871, 0.8571], ["O", 0.6602, 0.3239, 0.9596], ["O", 0.8146, 0.839, 0.6978], ["O", 0.0646, 0.8484, 0.9151], ["Lu", 0.6444, 0.6238, 0.9389], ["Ga", 0.7379, 0.3992, 0.9161], ["Ga", 0.6111, 0.788, 0.8888], ["O", 0.2416, 0.1482, 0.7985], ["O", 0.5937, 0.4408, 0.9099], ["Ga", 0.4518, 0.1142, 0.83], ["O", 0.934, 0.2865, 0.8025], ["O", 0.8012, 0.501, 0.8003], ["Lu", 0.1688, 0.065, 0.9328], ["O", 0.5196, 0.5274, 0.6369], ["O", 0.8214, 0.1665, 0.6362], ["O", 0.1818, 0.8401, 0.9638], ["O", 0.1397, 0.4864, 0.6893], ["O", 0.2681, 0.9662, 0.8355], ["Ga", 0.5413, 0.8808, 0.8314], ["Lu", 0.8139, 0.7134, 0.7951], ["Ga", 0.1256, 0.0284, 0.8324], ["O", 0.1171, 0.5946, 0.7814], ["O", 0.6496, 0.3374, 0.6392], ["O", 0.8676, 0.1537, 0.8555], ["Ga", 0.4865, 0.1612, 0.9479]]}, "structure_after_r2scan": {"lattice_angstrom": [[9.228, 5.328, 0.0], [-9.228, 5.328, 0.0], [0.0, 0.0, 45.603]], "sites_fractional": [["Si", 0.0001, 0.5016, 0.6013], ["Si", 0.1667, 0.8347, 0.6012], ["Si", 0.9959, 0.9969, 0.6005], ["Si", 0.1635, 0.3294, 0.6027], ["Si", 0.3318, 0.6681, 0.6029], ["Si", 0.3356, 0.1739, 0.601], ["Si", 0.5036, 0.5072, 0.6013], ["Si", 0.6648, 0.8377, 0.5986], ["Si", 0.4989, 0.0028, 0.5991], ["Si", 0.6654, 0.3359, 0.603], ["Si", 0.8399, 0.6667, 0.6003], ["Si", 0.8329, 0.1697, 0.5991], ["C", 0.1663, 0.6681, 0.5875], ["C", 0.333, 0.004, 0.5876], ["C", 0.1651, 0.1657, 0.5877], ["C", 0.3318, 0.4999, 0.589], ["C", 0.4971, 0.8342, 0.5867], ["C", 0.5017, 0.3388, 0.5875], ["C", 0.6707, 0.672, 0.5874], ["C", 0.8325, 0.0026, 0.5863], ["C", 0.666, 0.1698, 0.587], ["C", 0.8327, 0.4979, 0.5873], ["C", 0.0018, 0.8348, 0.5867], ["C", 0.0011, 0.3351, 0.5876], ["Si", 0.1664, 0.6667, 0.5461], ["Si", 0.3329, 0.0006, 0.5458], ["Si", 0.1666, 0.1666, 0.5461], ["Si", 0.3325, 0.4995, 0.5467], ["Si", 0.4989, 0.833, 0.5455], ["Si", 0.5005, 0.3344, 0.5461], ["Si", 0.6675, 0.6675, 0.5458], ["Si", 0.8333, 0.0004, 0.5452], ["Si", 0.6666, 0.1678, 0.5457], ["Si", 0.833, 0.4991, 0.546], ["Si", 0.0006, 0.8335, 0.5456], ["Si", 0.0005, 0.3339, 0.5459], ["C", 0.1667, 0.5, 0.532], ["C", 0.3333, 0.8333, 0.532], ["C", 0.1667, 1.0, 0.532], ["C", 0.3333, 0.3333, 0.532], ["C", 0.5, 0.6667, 0.532], ["C", 0.5, 0.1667, 0.532], ["C", 0.6667, 0.5, 0.532], ["C", 0.8333, 0.8333, 0.532], ["C", 0.6667, 1.0, 0.532], ["C", 0.8333, 0.3333, 0.532], ["C", 0.0, 0.6667, 0.532], ["C", 0.0, 0.1667, 0.532], ["Si", 0.1667, 0.5, 0.4905], ["Si", 0.3333, 0.8333, 0.4905], ["Si", 0.1667, 1.0, 0.4905], ["Si", 0.3333, 0.3333, 0.4905], ["Si", 0.5, 0.6667, 0.4905], ["Si", 0.5, 0.1667, 0.4905], ["Si", 0.6667, 0.5, 0.4905], ["Si", 0.8333, 0.8333, 0.4905], ["Si", 0.6667, 1.0, 0.4905], ["Si", 0.8333, 0.3333, 0.4905], ["Si", 0.0, 0.6667, 0.4905], ["Si", 0.0, 0.1667, 0.4905], ["C", 0.1667, 0.6667, 0.4767], ["C", 0.3333, 0.0, 0.4767], ["C", 0.1667, 0.1667, 0.4767], ["C", 0.3333, 0.5, 0.4767], ["C", 0.5, 0.8333, 0.4767], ["C", 0.5, 0.3333, 0.4767], ["C", 0.6667, 0.6667, 0.4767], ["C", 0.8333, 0.0, 0.4767], ["C", 0.6667, 0.1667, 0.4767], ["C", 0.8333, 0.5, 0.4767], ["C", 0.0, 0.8333, 0.4767], ["C", 0.0, 0.3333, 0.4767], ["Si", 0.1667, 0.6667, 0.4353], ["Si", 0.3333, 0.0, 0.4353], ["Si", 0.1667, 0.1667, 0.4353], ["Si", 0.3333, 0.5, 0.4353], ["Si", 0.5, 0.8333, 0.4353], ["Si", 0.5, 0.3333, 0.4353], ["Si", 0.6667, 0.6667, 0.4353], ["Si", 0.8333, 0.0, 0.4353], ["Si", 0.6667, 0.1667, 0.4353], ["Si", 0.8333, 0.5, 0.4353], ["Si", 0.0, 0.8333, 0.4353], ["Si", 0.0, 0.3333, 0.4353], ["C", 1.0, 0.5, 0.4216], ["C", 0.1667, 0.8333, 0.4216], ["C", 0.0, 0.0, 0.4216], ["C", 0.1667, 0.3333, 0.4216], ["C", 0.3333, 0.6667, 0.4216], ["C", 0.3333, 0.1667, 0.4216], ["C", 0.5, 0.5, 0.4216], ["C", 0.6667, 0.8333, 0.4216], ["C", 0.5, 1.0, 0.4216], ["C", 0.6667, 0.3333, 0.4216], ["C", 0.8333, 0.6667, 0.4216], ["C", 0.8333, 0.1667, 0.4216], ["Si", 1.0, 0.5, 0.3801], ["Si", 0.1667, 0.8333, 0.3801], ["Si", 0.0, 0.0, 0.3801], ["Si", 0.1667, 0.3333, 0.3801], ["Si", 0.3333, 0.6667, 0.3801], ["Si", 0.3333, 0.1667, 0.3801], ["Si", 0.5, 0.5, 0.3801], ["Si", 0.6667, 0.8333, 0.3801], ["Si", 0.5, 1.0, 0.3801], ["Si", 0.6667, 0.3333, 0.3801], ["Si", 0.8333, 0.6667, 0.3801], ["Si", 0.8333, 0.1667, 0.3801], ["C", 0.1667, 0.6667, 0.3663], ["C", 0.3333, 0.0, 0.3663], ["C", 0.1667, 0.1667, 0.3663], ["C", 0.3333, 0.5, 0.3663], ["C", 0.5, 0.8333, 0.3663], ["C", 0.5, 0.3333, 0.3663], ["C", 0.6667, 0.6667, 0.3663], ["C", 0.8333, 0.0, 0.3663], ["C", 0.6667, 0.1667, 0.3663], ["C", 0.8333, 0.5, 0.3663], ["C", 0.0, 0.8333, 0.3663], ["C", 0.0, 0.3333, 0.3663], ["H", 0.1667, 0.6667, 0.3428], ["H", 0.3333, 0.0, 0.3428], ["H", 0.1667, 0.1667, 0.3428], ["H", 0.3333, 0.5, 0.3428], ["H", 0.5, 0.8333, 0.3428], ["H", 0.5, 0.3333, 0.3428], ["H", 0.6667, 0.6667, 0.3428], ["H", 0.8333, 0.0, 0.3428], ["H", 0.6667, 0.1667, 0.3428], ["H", 0.8333, 0.5, 0.3428], ["H", 0.0, 0.8333, 0.3428], ["H", 0.0, 0.3333, 0.3428], ["Si", 0.0032, 0.5017, 0.9988], ["Si", 0.1692, 0.8321, 0.9997], ["Si", 0.0002, 0.9976, 0.0004], ["Si", 0.162, 0.3286, 0.0003], ["Si", 0.3324, 0.6629, 0.0003], ["Si", 0.3329, 0.1647, 0.0026], ["Si", 0.4911, 0.4944, 0.0001], ["Si", 0.6676, 0.8303, 0.9996], ["Si", 0.5003, 0.9953, 0.0017], ["Si", 0.669, 0.332, 0.9997], ["Si", 0.8351, 0.6629, 0.9989], ["Si", 0.8336, 0.1664, 0.9988], ["C", 0.1682, 0.6667, 0.0138], ["C", 0.3341, 0.9975, 0.0145], ["C", 0.1658, 0.1638, 0.0144], ["C", 0.3291, 0.4963, 0.0145], ["C", 0.5011, 0.8299, 0.0137], ["C", 0.5019, 0.3327, 0.0135], ["C", 0.6656, 0.6622, 0.0125], ["C", 0.8331, 0.9985, 0.0133], ["C", 0.6663, 0.1652, 0.0134], ["C", 0.8337, 0.4972, 0.013], ["C", 0.0005, 0.8305, 0.0131], ["C", 0.9977, 0.3327, 0.0134], ["Si", 0.1668, 0.6665, 0.055], ["Si", 0.333, 0.9989, 0.0556], ["Si", 0.1661, 0.1661, 0.0555], ["Si", 0.3322, 0.4994, 0.0554], ["Si", 0.5002, 0.8325, 0.0552], ["Si", 0.501, 0.3337, 0.0552], ["Si", 0.6665, 0.6659, 0.0546], ["Si", 0.8333, 0.9998, 0.0549], ["Si", 0.667, 0.1669, 0.0551], ["Si", 0.8331, 0.4991, 0.0548], ["Si", 0.9999, 0.8325, 0.0549], ["Si", 0.9994, 0.3335, 0.0548], ["C", 0.1667, 0.5, 0.0689], ["C", 0.3333, 0.8333, 0.0689], ["C", 0.1667, 1.0, 0.0689], ["C", 0.3333, 0.3333, 0.0689], ["C", 0.5, 0.6667, 0.0689], ["C", 0.5, 0.1667, 0.0689], ["C", 0.6667, 0.5, 0.0689], ["C", 0.8333, 0.8333, 0.0689], ["C", 0.6667, 1.0, 0.0689], ["C", 0.8333, 0.3333, 0.0689], ["C", 0.0, 0.6667, 0.0689], ["C", 0.0, 0.1667, 0.0689], ["Si", 0.1667, 0.5, 0.1104], ["Si", 0.3333, 0.8333, 0.1104], ["Si", 0.1667, 1.0, 0.1104], ["Si", 0.3333, 0.3333, 0.1104], ["Si", 0.5, 0.6667, 0.1104], ["Si", 0.5, 0.1667, 0.1104], ["Si", 0.6667, 0.5, 0.1104], ["Si", 0.8333, 0.8333, 0.1104], ["Si", 0.6667, 1.0, 0.1104], ["Si", 0.8333, 0.3333, 0.1104], ["Si", 0.0, 0.6667, 0.1104], ["Si", 0.0, 0.1667, 0.1104], ["C", 0.1667, 0.6667, 0.1243], ["C", 0.3333, 0.0, 0.1243], ["C", 0.1667, 0.1667, 0.1243], ["C", 0.3333, 0.5, 0.1243], ["C", 0.5, 0.8333, 0.1243], ["C", 0.5, 0.3333, 0.1243], ["C", 0.6667, 0.6667, 0.1243], ["C", 0.8333, 0.0, 0.1243], ["C", 0.6667, 0.1667, 0.1243], ["C", 0.8333, 0.5, 0.1243], ["C", 0.0, 0.8333, 0.1243], ["C", 0.0, 0.3333, 0.1243], ["Si", 0.1667, 0.6667, 0.1657], ["Si", 0.3333, 0.0, 0.1657], ["Si", 0.1667, 0.1667, 0.1657], ["Si", 0.3333, 0.5, 0.1657], ["Si", 0.5, 0.8333, 0.1657], ["Si", 0.5, 0.3333, 0.1657], ["Si", 0.6667, 0.6667, 0.1657], ["Si", 0.8333, 0.0, 0.1657], ["Si", 0.6667, 0.1667, 0.1657], ["Si", 0.8333, 0.5, 0.1657], ["Si", 0.0, 0.8333, 0.1657], ["Si", 0.0, 0.3333, 0.1657], ["C", 1.0, 0.5, 0.1793], ["C", 0.1667, 0.8333, 0.1793], ["C", 0.0, 0.0, 0.1793], ["C", 0.1667, 0.3333, 0.1793], ["C", 0.3333, 0.6667, 0.1793], ["C", 0.3333, 0.1667, 0.1793], ["C", 0.5, 0.5, 0.1793], ["C", 0.6667, 0.8333, 0.1793], ["C", 0.5, 1.0, 0.1793], ["C", 0.6667, 0.3333, 0.1793], ["C", 0.8333, 0.6667, 0.1793], ["C", 0.8333, 0.1667, 0.1793], ["Si", 1.0, 0.5, 0.2209], ["Si", 0.1667, 0.8333, 0.2209], ["Si", 0.0, 0.0, 0.2209], ["Si", 0.1667, 0.3333, 0.2209], ["Si", 0.3333, 0.6667, 0.2209], ["Si", 0.3333, 0.1667, 0.2209], ["Si", 0.5, 0.5, 0.2209], ["Si", 0.6667, 0.8333, 0.2209], ["Si", 0.5, 1.0, 0.2209], ["Si", 0.6667, 0.3333, 0.2209], ["Si", 0.8333, 0.6667, 0.2209], ["Si", 0.8333, 0.1667, 0.2209], ["C", 0.1667, 0.6667, 0.2347], ["C", 0.3333, 0.0, 0.2347], ["C", 0.1667, 0.1667, 0.2347], ["C", 0.3333, 0.5, 0.2347], ["C", 0.5, 0.8333, 0.2347], ["C", 0.5, 0.3333, 0.2347], ["C", 0.6667, 0.6667, 0.2347], ["C", 0.8333, 0.0, 0.2347], ["C", 0.6667, 0.1667, 0.2347], ["C", 0.8333, 0.5, 0.2347], ["C", 0.0, 0.8333, 0.2347], ["C", 0.0, 0.3333, 0.2347], ["H", 0.1667, 0.6667, 0.2581], ["H", 0.3333, 0.0, 0.2581], ["H", 0.1667, 0.1667, 0.2581], ["H", 0.3333, 0.5, 0.2581], ["H", 0.5, 0.8333, 0.2581], ["H", 0.5, 0.3333, 0.2581], ["H", 0.6667, 0.6667, 0.2581], ["H", 0.8333, 0.0, 0.2581], ["H", 0.6667, 0.1667, 0.2581], ["H", 0.8333, 0.5, 0.2581], ["H", 0.0, 0.8333, 0.2581], ["H", 0.0, 0.3333, 0.2581], ["Ga", 0.0499, 0.6741, 0.9381], ["Lu", 0.1529, 0.7143, 0.8187], ["O", 0.6722, 0.8267, 0.9631], ["Lu", 0.7318, 0.7218, 0.6588], ["O", 0.4348, 0.8756, 0.7557], ["O", 0.6357, 0.7929, 0.8497], ["O", 0.5803, 0.1618, 0.7994], ["O", 0.7742, 0.7789, 0.9045], ["Lu", 0.8904, 0.0923, 0.7287], ["Lu", 0.8361, 0.3549, 0.8268], ["O", 0.3246, 0.6078, 0.7345], ["O", 0.7101, 0.1402, 0.7449], ["O", 0.1708, 0.0488, 0.6824], ["O", 0.3442, 0.1869, 0.6372], ["O", 0.998, 0.0415, 0.9026], ["O", 0.8072, 0.3532, 0.7057], ["Ga", 0.9495, 0.8428, 0.8858], ["O", 0.6315, 0.5612, 0.6936], ["O", 0.299, 0.4296, 0.7877], ["O", 0.0254, 0.5271, 0.8485], ["Ga", 0.6493, 0.1742, 0.7083], ["O", 0.6724, 0.9574, 0.7997], ["O", 0.3685, 0.7415, 0.8138], ["Lu", 0.4085, 0.8192, 0.9308], ["Lu", 0.8346, 0.0057, 0.9378], ["O", 0.0716, 0.3026, 0.7427], ["O", 0.2037, 0.6624, 0.9126], ["O", 0.6436, 0.9564, 0.9062], ["O", 0.3945, 0.0711, 0.9149], ["O", 0.5033, 0.2813, 0.8408], ["Lu", 0.4518, 0.2616, 0.887], ["O", 0.5947, 0.5922, 0.7963], ["Lu", 0.1951, 0.7364, 0.7458], ["O", 0.9759, 0.9842, 0.6361], ["Lu", 0.0386, 0.8899, 0.7117], ["Ga", 0.6626, 0.0083, 0.6512], ["O", 0.9836, 0.8159, 0.8481], ["O", 0.2526, 0.0233, 0.7393], ["O", 0.4757, 0.6614, 0.9133], ["O", 0.331, 0.6766, 0.638], ["O", 0.66, 0.0191, 0.6914], ["Ga", 0.1136, 0.3907, 0.7792], ["O", 0.8105, 0.6441, 0.7495], ["O", 0.2846, 0.2728, 0.9127], ["O", 0.9838, 0.9829, 0.7493], ["O", 0.4876, 0.1827, 0.6972], ["Lu", 0.3342, 0.0094, 0.6642], ["O", 0.4976, 0.9924, 0.9649], ["Ga", 0.7091, 0.6903, 0.724], ["O", 0.3375, 0.6625, 0.9644], ["Lu", 0.761, 0.4281, 0.7508], ["O", 0.1105, 0.3776, 0.896], ["O", 0.3373, 0.8464, 0.6928], ["O", 0.0037, 0.4997, 0.6373], ["O", 0.0011, 0.9983, 0.9643], ["Lu", 0.4471, 0.6557, 0.778], ["O", 0.9214, 0.5279, 0.9095], ["O", 0.8368, 0.6545, 0.9628], ["Ga", 0.3779, 0.2127, 0.7274], ["Lu", 0.2798, 0.4652, 0.9341], ["Ga", 0.0662, 0.5201, 0.8876], ["O", 0.0098, 0.5191, 0.9634], ["O", 0.9561, 0.9799, 0.8105], ["Lu", 0.9409, 0.334, 0.6697], ["O", 0.3391, 0.1596, 0.9666], ["O", 0.0843, 0.8085, 0.7821], ["O", 0.0606, 0.7061, 0.7102], ["O", 0.8267, 0.1595, 0.9633], ["O", 0.5283, 0.3254, 0.754], ["O", 0.8537, 0.6658, 0.6356], ["O", 0.6778, 0.2521, 0.8929], ["O", 0.5206, 0.0008, 0.8536], ["O", 0.6604, 0.8491, 0.6357], ["Ga", 0.0911, 0.137, 0.6603], ["O", 0.3323, 0.3343, 0.7068], ["Ga", 0.2231, 0.4207, 0.7166], ["Lu", 0.4896, 0.8134, 0.7148], ["O", 0.1547, 0.32, 0.9652], ["Ga", 0.5846, 0.032, 0.7743], ["Ga", 0.8611, 0.0789, 0.8162], ["O", 0.4704, 0.4878, 0.9645], ["Lu", 0.4514, 0.3552, 0.7978], ["O", 0.5038, 0.0079, 0.6359], ["Ga", 0.1362, 0.0032, 0.7721], ["Ga", 0.1284, 0.221, 0.8865], ["Lu", 0.5111, 0.37, 0.6663], ["Ga", 0.6796, 0.0958, 0.8781], ["O", 0.1765, 0.8389, 0.6372], ["O", 0.6231, 0.7728, 0.7444], ["O", 0.9787, 0.1662, 0.6879], ["Lu", 0.1701, 0.6669, 0.6667], ["O", 0.1425, 0.3046, 0.6386], ["O", 0.2089, 0.1648, 0.8583], ["O", 0.6597, 0.3158, 0.961], ["O", 0.8272, 0.8488, 0.6989], ["O", 0.0618, 0.8257, 0.9135], ["Lu", 0.6523, 0.6256, 0.9393], ["Ga", 0.7459, 0.3933, 0.9219], ["Ga", 0.6182, 0.7804, 0.888], ["O", 0.2534, 0.135, 0.7989], ["O", 0.6086, 0.4434, 0.9118], ["Ga", 0.4431, 0.0925, 0.829], ["O", 0.9413, 0.2678, 0.7998], ["O", 0.8133, 0.4945, 0.7971], ["Lu", 0.1723, 0.0343, 0.9339], ["O", 0.5269, 0.529, 0.6371], ["O", 0.8229, 0.1652, 0.6359], ["O", 0.1782, 0.839, 0.9632], ["O", 0.141, 0.4784, 0.6888], ["O", 0.261, 0.9401, 0.8331], ["Ga", 0.5381, 0.8652, 0.8311], ["Lu", 0.825, 0.7086, 0.7955], ["Ga", 0.1264, 0.0111, 0.8325], ["O", 0.1198, 0.5691, 0.7797], ["O", 0.6551, 0.3334, 0.6388], ["O", 0.8268, 0.1573, 0.8507], ["Ga", 0.4896, 0.1478, 0.9493]]}, "definitions": "The barrier for holes is the channel's valence edge less the insulator's, and that for electrons is the insulator's conduction edge less the channel's. By our own rule, the glass's valence edge passes over one filled level for every 20 anions, which in oxides usually puts it 0.2 to 0.7 eV under the highest, and with nitrogen can put it further. Its conduction edge passes over up to as many empty levels that are spread over fewer than ten atoms.", "run_times": ["r²SCAN and HSE06 on the channel's crystal (8 atoms): 8 s on 16 vCPUs (Intel Xeon).", "melt, quench and vibrations of the glass with PET-MAD, 6 runs (110 atoms): 928 to 1,923 s each on 4 vCPUs (Intel Xeon).", "r²SCAN relaxation of the glass in the DFT code, 6 runs (110 atoms): 192 to 613 s each on 16 vCPUs (AMD EPYC, Intel Xeon).", "levels of the glass in the DFT code, once with HSE06 and twice with dielectric-dependent PBE0, 6 runs (110 atoms): 527 to 960 s each on 16 vCPUs (AMD EPYC, Intel Xeon).", "melt and quench of the insulator on the channel with PET-MAD, 10 runs (285 atoms): 599 to 1,773 s each on 16 vCPUs (AMD EPYC, Intel Xeon).", "r²SCAN relaxation of the stack in the DFT code, 10 runs (381 atoms): 177 to 664 s each on 16 vCPUs (AMD EPYC, Intel Xeon)."]}